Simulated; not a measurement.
{"formula": "Co5Ru", "space_group": "Cm", "property": "plasma frequency and Fermi velocity", "method": {"name": "r²SCAN", "program": "The DFT code and BoltzTraP2 26.3.1", "known_error": "In our tests on 28 metals, its plasma frequencies missed the measured ones by 13% in the median and were mostly too high, most of all in the magnets Fe and FeSn, at 1.7 and 2.6 times the measured."}, "notes": ["BoltzTraP2 interpolated the bands from 2143 irreducible k-points. The sums over the Fermi surface are at 300 K, without spin–orbit coupling. The plasma frequency is Drude's, unscreened. All electrons are taken to have one mean free path λ, which isn't calculated. Correlations that make electrons heavier are left out.", "These are the figures of the magnetic order that is given, and can change much with that order.", "The remaining notes are on the crystal's structure and ground state.", "r²SCAN puts the magnetic metals Cr, Fe and Co too low in energy beside many of their compounds, so one that has been made can seem unstable, most of all where that element is among its competing phases.", "r²SCAN can give a metal moments that are too large, or that the real one lacks, and can choose the wrong order."], "values": {"plasma_frequency_eV": 4.39, "rms_fermi_velocity_1e5_m_per_s": 3.64, "resistivity_times_mean_free_path_1e-16_ohm_m2": 11.4, "lowest_plasma_frequency_eV": 2.87, "highest_plasma_frequency_eV": 5.48, "resistivity_times_mean_free_path_along_best_axis_1e-16_ohm_m2": 7.73, "resistivity_times_mean_free_path_along_worst_axis_1e-16_ohm_m2": 19.3, "spin_polarisation_of_current_percent": 38}, "structure": {"cell": {"a": 9.32, "b": 2.535, "c": 5.953, "beta": 105.35}, "sites": [["Co", "2a", 0, 0, 0], ["Co", "2a", 0.0502, 0, 0.5936], ["Co", "2a", 0.3433, 0, 0.6574], ["Co", "2a", 0.3896, 0, 0.2773], ["Co", "2a", 0.6718, 0, 0.3357], ["Ru", "2a", 0.7179, 0, 0.934]], "relaxed_in": "r²SCAN", "starting_structure": "a calculated one from the Alexandria database"}, "ground_state": {"method": "r²SCAN", "program": "dft", "energy_above_hull_meV_per_atom": 114, "magnetic_order": "ferromagnetic"}, "notes_on_the_results": {"notes": ["The plasma frequency is 5.48 eV along b, 4.43 at 26° from the normal to the ab plane and 2.87 at 2° from [10−1], with a root mean square of 4.39.", "The resistivity times λ is 7.73 × 10⁻¹⁶ Ω m² along b, 12.1 at 24° from the normal to the ab plane and 19.3 at 3° from [10−1], with a harmonic mean of 11.4.", "The mean plasma frequency is 3.65 eV for the majority spin and 2.44 eV for the minority spin, which add in squares. In these sums the two spins have 0.12 and 0.51 states per eV and atom, with root-mean-square velocities of 6.82 and 2.26 × 10⁵ m/s. With one relaxation time, the current's spin polarisation is 38%, in favour of the majority spin."]}, "run_times": {"this_property": ["r²SCAN single point with band energies, 9 runs (6 atoms, 1,500 k-points, spin-polarised): from 20 s (bands at 422 k-points) to 44 s (bands at 536 k-points) on 16 vCPUs, summing to 4.0 min.", "BoltzTraP2, band interpolation and Boltzmann transport, 3 runs (6 atoms, 17 bands): from 17 s (300 irreducible k-points) to 39 s (2,143 irreducible k-points) on 4 vCPUs (AMD EPYC), summing to 74 s.", "Together these used 69 vCPU-minutes."]}}